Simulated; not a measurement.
{"formula": "YSi", "space_group": "Cmcm", "property": "the formation energy and the cohesive energy", "method": {"name": "the RPA on formation and cohesion, starting from the crystal as relaxed in r²SCAN", "program": "VASP 6.6.1", "as_run": ["VASP calculated the energy by the RPA, with exact exchange, on r²SCAN's orbitals, for the structure that r²SCAN relaxed, and moved no atom."], "by_quantity": ["formation energy, cohesive energy: RPA"], "in_general": "Exact exchange plus correlation in the random-phase approximation (RPA), on r²SCAN's orbitals, for the relaxed crystal, its elements and most free atoms, without vibrations. It takes metals and magnets. In our tests it missed 41 measured formation enthalpies by 0.05 eV per atom on average, and r²SCAN by 0.07. Twelve light insulators' cohesive energies were 0.1 to 0.4 eV per atom below the measurements in Goldzak et al. (2022). VASP gives the exchange and correlation energies. In a second check, our DFT code repeats them for the crystal and most elements, but no free atom. Our own scripts combine and extrapolate runs with several cutoffs, k-meshes, boxes and frozen cores.", "caveats": ["The error is judged from the changes with the k-mesh and from tests against a second program. The cohesive energy's error also has an allowance for the free atoms, which is largest, and partly a guess, for an open d shell. Both errors leave out the RPA's own error.", "The RPA's orbitals, r²SCAN's and not PBEsol's, were chosen here partly because they matched measured energies and volumes slightly better, in tests that may have included this crystal."]}, "notes": ["VASP calculated the energy by the RPA, with exact exchange, on r²SCAN's orbitals, for the structure that r²SCAN relaxed, and moved no atom.", "The exact exchange has a correction for the frozen outer core of Si, from separate runs with and without those shells in the valence.", "The error is judged from the changes with the k-mesh and from tests against a second program. The cohesive energy's error also has an allowance for the free atoms, which is largest, and partly a guess, for an open d shell. Both errors leave out the RPA's own error. Between two forms of one formula the elements cancel, which usually leaves an error of 0.01 to 0.025 eV per atom. The calculations went as far as 96 k-points for YSi, with reduced cutoffs on the finest mesh."], "values": {"formation_energy_by_the_RPA_in_eV_per_atom": -0.89, "cohesive_energy_by_the_RPA_in_eV_per_atom": 5.26}, "structure": {"cell": {"a": 4.287, "b": 10.561, "c": 3.84}, "sites": [["Y", "4c", 0, 0.1404, 0.25], ["Si", "4c", 0, 0.4244, 0.25]], "relaxed_in": "r²SCAN", "starting_structure": "a calculated one from the Materials Project"}, "notes_on_the_results": {"notes": ["Formation energy by the RPA: −0.89 ± 0.04 eV per atom, from hcp Y (space group P6_3/mmc) and Si (space group Fd-3m), whose energies were found beforehand. Solid Y and Si are as r²SCAN+rVV10 relaxed them.", "r²SCAN itself gives a formation energy of −0.900 eV per atom. From the RPA's forms of the elements, without the false moments that it gives metallic Y, it would give about −0.92.", "Cohesive energy by the RPA: 5.26 ± 0.14 eV per atom, from free atoms, without zero-point motion. For comparison, it gives 4.3 ± 0.3 for hcp Y and 4.46 for Si, in eV per atom.", "r²SCAN itself gives a cohesive energy of 5.29 eV per atom. On the same structure as the RPA, exact exchange alone gives 2.9 eV per atom."], "on_the_method": {"uncertainty_of_the_calculation": {"formation energy": "0.04 eV per atom", "cohesive energy": "0.14 eV per atom"}}}, "run_times": {"this_calculation": ["Choice of k-meshes: 1 s on 4 vCPUs (AMD EPYC).", "VASP, r²SCAN ground state (4 atoms, 18×18×18 k-mesh): 6.3 min on 16 vCPUs (AMD EPYC).", "VASP, RPA@r²SCAN total energy with its ground state (4 atoms, 3×3×3 k-mesh, 460 eV cutoff, all bands, 307 eV response cutoff): 17 min on 32 vCPUs (Intel Xeon).", "VASP, EXX@r²SCAN energy with its ground state, 2 runs (4 atoms, 18 k-points): 62 to 74 s each on 16 vCPUs (AMD EPYC).", "VASP, RPA@r²SCAN total energy at reduced cutoffs with its ground state, 2 runs (4 atoms, 380 eV cutoff, bands to 179 eV, 122 eV response cutoff): 1.7 min (3×3×3 k-mesh) and 3.6 min (45 k-points) on 16 vCPUs.", "VASP, RPA@r²SCAN total energy at reduced cutoffs with its ground state (4 atoms, 96 k-points, 380 eV cutoff, bands to 179 eV, 122 eV response cutoff): 8.2 min on 32 vCPUs (AMD EPYC).", "Together these used 17 vCPU-hours."]}}